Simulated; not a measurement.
{"material": "amorphous SiO₂/largely crystalline HfO₂ with an oxide layer of 75% V and 25% Nb", "family": "dipole layers between amorphous silica and largely crystalline hafnia", "design": {"dopant": "V", "codopant": "Nb", "share": 25}, "added_cations_1e14_per_cm2": {"Nb": 1.81, "V": 5.44}, "method": "Learned potentials made this structure. NEP89 quenched the two films, and PET-MAD relaxed them, and then, with every mass set to 25 u, melted the middle of the stack at 5000 K, held it at 3200 K for 4.5 ps, cooled it to 1400 K in 9 ps and then to 100 K, and relaxed it. r²SCAN at 500 eV (PAW, Γ point, dipole correction) then relaxed it for up to 12 steps, towards 0.12 eV/Å. Atoms tagged 0 stayed where the potentials put them, and those tagged 2 moved as one body. The undoped stacks' and crystalline oxides' values were calculated beforehand in the DFT code, with the same PAW files. A threshold shift is the vacuum step of a blank, which is the same stack with a layer of HfO₂, less this stack's.", "check_against_measurements": "This method missed its check: for six elements, differences between mean shifts were 0.32 V off, where 0.25 was allowed and predicting no change gives 0.44. That supports a large change's direction, and not its size. The other quantities are unchecked. No measured shift was compared for Nb. No measured shift was compared for V.", "limits": "There is no silicon channel, gate metal or fixed charge, and the layer was put at the interface by hand. The potentials have no explicit long-range electrostatics. PET-MAD's energies favour large dipoles more than r²SCAN's do, so it probably exaggerates differences between layers. The slab's free faces can set its gap. The melt's height is fixed by an assumed volume for each oxide, which the added thickness mostly repeats.", "note": "This is one small glass. Its step scatters from glass to glass by 0.6 to 1.2 V, depending on the layer, so only the mean of many is a prediction. A state's shares are as the DFT code divides it among the atoms, and another division would give other shares.", "zero_of_the_shifts": "The blank only adds HfO₂ to HfO₂, which should shift nothing, yet its vacuum step lies 0.26 ± 0.05 V from that of the stack with no layer, for an unknown cause. So the zero of these shifts is unsure by about that much, and those from the blank were mostly more negative than the measured ones.", "threshold_shift_of_all_cells_V": {"mean": -0.271, "standard_error": 0.072, "cells": 125, "mean_from_the_stack_with_no_layer": -0.012}, "r2SCAN": {"vacuum_step_hafnia_less_silica_eV": -1.478, "slab_gap_eV": 2.735, "highest_filled_state_shares": {"O": 0.95, "Si": 0.0, "Hf": 0.05, "V": 0.0, "Nb": 0.0}, "lowest_empty_state_shares": {"O": 0.24, "Si": 0.0, "Hf": 0.02, "V": 0.71, "Nb": 0.03}, "threshold_shift_V": 0.48, "largest_force_left_eV_per_angstrom": 0.084, "dopants": {"Nb": {"effective_coordination_number": 5.43, "oxygen_bond_angstrom": 1.964, "share_of_its_oxygens_on_Si": 0.0, "share_of_its_oxygens_on_Hf": 0.75}, "V": {"effective_coordination_number": 3.76, "oxygen_bond_angstrom": 1.702, "share_of_its_oxygens_on_Si": 0.1, "share_of_its_oxygens_on_Hf": 0.4}}, "Si_O_Si_bridges": 47, "oxygens_on_one_Si": 2, "O_O_bonds": 0}, "structure_from_the_learned_potentials": {"cell_angstrom": [10.5, 10.5, 30.0], "elements": "O O Si Si Si Si O Si O O O Si O O O O O O O O Si Si Si Si O O O O O O O Si O O O O O O Si O Si O O O Si Si Si Si O O Si Si Si O O O Si O O O O O O Si Si Si O O O O O O Hf O O O Hf O Hf O O Hf Hf O Hf O O O O Hf O Hf Hf O O O O O O O O O O O O O O O O Hf O O Hf Hf O Hf O O O O Hf Hf Hf O Hf Hf Hf Hf O O O O O O Hf O O O O Hf Hf O O Hf V O V V O O Nb O O O O O O V O O O O O O O Nb O V V O O O", "tags": "0100001111100111010100100100001000100110110110111110111110110001001100001121112222212221222111221122212121111112122221121212122112112221121121211111111111111111111111111111", "positions_angstrom": [[1.488, 1.186, 6.939], [3.675, 1.481, 9.862], [5.208, 3.607, 6.283], [2.001, 6.512, 8.504], [0.108, 1.765, 7.633], [2.524, 10.424, 6.713], [0.362, 3.752, 11.049], [8.11, 1.078, 11.898], [3.53, 3.225, 11.784], [4.019, 0.517, 12.28], [6.937, 2.185, 11.789], [10.142, 4.735, 7.933], [2.964, 9.984, 8.232], [9.81, 8.736, 10.185], [4.776, 9.615, 10.183], [6.087, 9.225, 12.473], [0.076, 7.246, 5.139], [8.898, 8.258, 12.538], [6.92, 10.474, 6.152], [6.824, 6.881, 13.169], [5.449, 0.636, 6.485], [6.545, 5.991, 6.425], [4.168, 4.699, 11.54], [3.738, 6.014, 6.148], [5.057, 3.62, 7.899], [6.68, 3.879, 9.888], [7.717, 6.801, 5.669], [5.443, 2.107, 5.806], [2.614, 6.814, 5.315], [1.752, 9.341, 5.781], [2.321, 7.154, 9.944], [5.653, 4.68, 8.963], [9.348, 0.839, 7.124], [1.266, 7.563, 7.508], [7.318, 7.956, 10.555], [9.539, 5.99, 7.113], [3.376, 6.123, 7.733], [3.606, 8.361, 12.083], [9.588, 4.731, 10.786], [9.103, 8.836, 6.254], [4.639, 9.567, 11.801], [0.261, 1.739, 9.246], [10.342, 3.314, 7.153], [9.582, 1.619, 11.616], [6.892, 3.77, 11.485], [9.23, 7.217, 6.069], [3.248, 1.685, 11.413], [7.276, 8.104, 12.191], [4.458, 5.123, 9.984], [9.19, 4.499, 9.224], [0.362, 2.142, 10.824], [4.172, 0.146, 9.11], [2.534, 7.269, 11.557], [8.345, 4.409, 11.774], [9.97, 6.258, 11.035], [1.098, 7.835, 12.123], [10.093, 7.789, 11.505], [7.96, 9.428, 8.349], [1.652, 1.46, 11.508], [7.846, 10.466, 10.761], [6.523, 4.466, 5.857], [3.907, 4.44, 5.72], [3.986, 0.092, 5.966], [8.247, 9.159, 9.896], [1.427, 7.761, 5.891], [8.323, 10.082, 6.922], [5.658, 4.548, 12.214], [3.129, 5.83, 12.088], [5.176, 6.732, 5.958], [1.083, 5.178, 8.544], [6.45, 5.825, 8.075], [5.37, 0.556, 8.105], [7.539, 1.687, 20.698], [5.72, 2.801, 20.475], [7.53, 4.206, 23.038], [4.112, 0.18, 19.348], [5.798, 9.486, 19.56], [9.266, 0.362, 21.217], [7.53, 7.987, 24.417], [0.535, 6.74, 22.836], [4.03, 4.211, 23.048], [5.78, 5.322, 23.322], [4.028, 7.99, 24.423], [9.195, 8.067, 21.0], [5.78, 0.078, 23.33], [0.53, 4.21, 23.048], [9.28, 1.441, 24.81], [7.426, 0.304, 19.295], [2.279, 1.446, 24.817], [4.03, 2.742, 24.441], [5.78, 1.443, 24.808], [0.57, 7.177, 20.805], [7.491, 6.97, 20.741], [10.447, 6.75, 15.919], [2.28, 9.138, 24.854], [2.28, 3.89, 24.861], [4.085, 5.277, 19.369], [2.44, 8.046, 20.953], [9.276, 3.886, 24.859], [0.533, 9.464, 23.038], [4.022, 1.492, 22.854], [5.779, 8.084, 21.079], [2.278, 6.695, 24.801], [2.534, 4.452, 17.31], [7.528, 1.488, 22.852], [8.188, 1.264, 16.345], [2.211, 2.881, 20.898], [5.875, 5.526, 21.12], [7.734, 8.53, 15.114], [5.938, 4.362, 19.265], [6.825, 2.732, 14.579], [4.018, 6.74, 22.837], [9.108, 9.515, 19.466], [0.532, 7.988, 24.422], [5.782, 9.134, 24.849], [2.28, 0.084, 23.335], [7.53, 9.461, 23.031], [2.168, 0.35, 21.029], [1.895, 0.384, 18.02], [4.028, 9.465, 23.038], [9.486, 2.181, 17.495], [0.53, 2.741, 24.442], [3.927, 1.62, 20.699], [9.281, 6.691, 24.789], [2.519, 9.329, 19.334], [9.28, 5.322, 23.321], [2.28, 5.328, 23.326], [4.107, 6.845, 20.719], [5.782, 0.382, 21.231], [5.783, 3.888, 24.86], [0.392, 3.19, 19.108], [5.331, 3.903, 17.33], [5.778, 6.694, 24.788], [0.532, 1.493, 22.855], [7.53, 2.739, 24.438], [7.93, 3.01, 18.995], [7.461, 8.274, 19.176], [9.279, 9.131, 24.847], [5.788, 0.257, 14.972], [0.457, 1.669, 20.668], [9.281, 0.078, 23.331], [2.255, 5.588, 21.167], [7.528, 6.734, 22.834], [2.164, 4.384, 19.499], [3.722, 3.287, 17.225], [0.434, 5.701, 19.336], [7.267, 1.248, 14.86], [9.309, 5.381, 15.965], [9.592, 4.501, 14.694], [10.009, 0.889, 18.92], [1.912, 0.67, 16.278], [5.245, 7.761, 15.396], [0.88, 9.652, 15.547], [7.661, 5.5, 19.233], [4.178, 8.136, 19.122], [7.619, 5.95, 15.86], [9.308, 2.985, 21.023], [0.432, 8.324, 16.61], [0.493, 1.893, 16.216], [3.517, 2.707, 18.836], [5.746, 9.618, 17.424], [3.473, 9.857, 15.927], [3.316, 2.066, 16.04], [9.654, 8.877, 17.529], [9.245, 5.564, 21.201], [9.33, 4.424, 19.651], [9.418, 4.303, 17.367], [5.101, 9.483, 15.925], [6.852, 7.232, 14.913], [1.744, 8.142, 17.625], [8.106, 0.577, 13.445], [0.548, 8.936, 19.738]]}, "structure_after_r2SCAN": {"cell_angstrom": [10.5, 10.5, 30.0], "elements": "O O Si Si Si Si O Si O O O Si O O O O O O O O Si Si Si Si O O O O O O O Si O O O O O O Si O Si O O O Si Si Si Si O O Si Si Si O O O Si O O O O O O Si Si Si O O O O O O Hf O O O Hf O Hf O O Hf Hf O Hf O O O O Hf O Hf Hf O O O O O O O O O O O O O O O O Hf O O Hf Hf O Hf O O O O Hf Hf Hf O Hf Hf Hf Hf O O O O O O Hf O O O O Hf Hf O O Hf V O V V O O Nb O O O O O O V O O O O O O O Nb O V V O O O", "tags": "0100001111100111010100100100001000100110110110111110111110110001001100001121112222212221222111221122212121111112122221121212122112112221121121211111111111111111111111111111", "positions_angstrom": [[1.488, 1.186, 6.939], [3.664, 1.481, 9.852], [5.208, 3.607, 6.283], [2.001, 6.512, 8.504], [0.108, 1.765, 7.633], [2.524, 10.424, 6.713], [0.292, 3.687, 11.077], [8.075, 1.015, 11.958], [3.471, 3.227, 11.757], [4.04, 0.524, 12.252], [6.96, 2.176, 11.835], [10.142, 4.735, 7.933], [2.964, 9.984, 8.232], [9.779, 8.731, 10.223], [4.764, 9.601, 10.174], [6.041, 9.139, 12.451], [0.076, 7.246, 5.139], [8.834, 8.177, 12.547], [6.92, 10.474, 6.152], [6.741, 6.745, 13.034], [5.449, 0.636, 6.485], [6.545, 5.991, 6.425], [4.146, 4.686, 11.534], [3.738, 6.014, 6.148], [5.057, 3.62, 7.899], [6.663, 3.852, 9.892], [7.717, 6.801, 5.669], [5.443, 2.107, 5.806], [2.614, 6.814, 5.315], [1.752, 9.341, 5.781], [2.298, 7.149, 9.952], [5.653, 4.68, 8.963], [9.348, 0.839, 7.124], [1.266, 7.563, 7.508], [7.299, 7.928, 10.52], [9.539, 5.99, 7.113], [3.376, 6.123, 7.733], [3.538, 8.387, 12.077], [9.559, 4.705, 10.781], [9.103, 8.836, 6.254], [4.612, 9.552, 11.786], [0.206, 1.714, 9.261], [10.342, 3.314, 7.153], [9.582, 1.503, 11.71], [6.871, 3.744, 11.487], [9.23, 7.217, 6.069], [3.23, 1.677, 11.398], [7.225, 8.026, 12.158], [4.465, 5.13, 9.992], [9.179, 4.495, 9.216], [0.312, 2.076, 10.852], [4.172, 0.146, 9.11], [2.498, 7.262, 11.564], [8.311, 4.414, 11.773], [9.963, 6.227, 11.025], [1.056, 7.798, 12.142], [10.053, 7.754, 11.518], [7.96, 9.428, 8.349], [1.638, 1.421, 11.503], [7.798, 10.451, 10.772], [6.523, 4.466, 5.857], [3.907, 4.44, 5.72], [3.986, 0.092, 5.966], [8.22, 9.154, 9.9], [1.427, 7.761, 5.891], [8.323, 10.082, 6.922], [5.62, 4.479, 12.225], [3.124, 5.833, 12.09], [5.176, 6.732, 5.958], [1.083, 5.178, 8.544], [6.45, 5.825, 8.075], [5.37, 0.556, 8.105], [6.973, 0.947, 20.839], [5.155, 2.066, 20.627], [6.95, 3.465, 23.182], [3.547, -0.542, 19.516], [5.239, 8.766, 19.682], [8.698, -0.366, 21.348], [6.951, 7.246, 24.561], [-0.045, 5.999, 22.98], [3.45, 3.471, 23.192], [5.201, 4.581, 23.466], [3.449, 7.249, 24.567], [8.627, 7.343, 21.134], [5.201, -0.663, 23.474], [-0.05, 3.47, 23.192], [8.7, 0.7, 24.954], [6.874, -0.417, 19.42], [1.699, 0.705, 24.962], [3.45, 2.001, 24.585], [5.201, 0.702, 24.952], [0.007, 6.449, 20.955], [6.921, 6.255, 20.883], [10.024, 5.978, 16.055], [1.701, 8.397, 24.998], [1.7, 3.149, 25.005], [3.52, 4.543, 19.54], [1.883, 7.318, 21.107], [8.697, 3.145, 25.003], [-0.047, 8.724, 23.182], [3.443, 0.752, 22.999], [5.212, 7.366, 21.214], [1.699, 5.954, 24.945], [1.962, 3.74, 17.481], [6.949, 0.747, 22.996], [7.71, 0.766, 16.392], [1.639, 2.158, 21.05], [5.313, 4.799, 21.271], [7.645, 7.966, 15.231], [5.381, 3.63, 19.429], [6.268, 2.221, 14.682], [3.438, 6.0, 22.981], [8.562, 8.782, 19.586], [-0.048, 7.247, 24.566], [5.202, 8.393, 24.993], [1.7, -0.657, 23.479], [6.95, 8.72, 23.175], [1.588, -0.378, 21.162], [1.421, -0.407, 18.07], [3.449, 8.724, 23.182], [9.038, 1.507, 17.635], [-0.05, 2.0, 24.586], [3.36, 0.899, 20.848], [8.702, 5.95, 24.934], [1.963, 8.603, 19.486], [8.7, 4.581, 23.466], [1.7, 4.587, 23.47], [3.542, 6.122, 20.861], [5.232, -0.354, 21.368], [5.204, 3.147, 25.004], [-0.173, 2.468, 19.251], [4.79, 3.188, 17.509], [5.199, 5.953, 24.932], [-0.048, 0.752, 22.999], [6.95, 1.998, 24.582], [7.377, 2.291, 19.162], [6.896, 7.552, 19.302], [8.699, 8.39, 24.992], [5.501, -0.366, 15.028], [-0.111, 0.94, 20.816], [8.702, -0.663, 23.475], [1.673, 4.865, 21.309], [6.949, 5.994, 22.978], [1.594, 3.659, 19.644], [3.173, 2.587, 17.387], [-0.148, 4.976, 19.49], [6.874, 0.783, 14.875], [8.89, 4.623, 16.035], [9.304, 3.654, 14.865], [9.491, 0.155, 19.045], [1.427, -0.074, 16.343], [5.067, 7.277, 15.305], [0.386, 8.888, 15.684], [7.09, 4.788, 19.371], [3.621, 7.411, 19.259], [7.296, 5.313, 15.602], [8.752, 2.265, 21.178], [-0.065, 7.571, 16.756], [0.029, 1.17, 16.371], [2.947, 1.972, 18.989], [5.137, 8.978, 17.508], [3.028, 9.219, 15.779], [2.829, 1.364, 16.212], [9.142, 8.104, 17.674], [8.66, 4.84, 21.35], [8.749, 3.703, 19.802], [8.848, 3.622, 17.513], [4.677, 8.908, 15.936], [6.691, 6.776, 14.814], [1.224, 7.384, 17.79], [7.926, 0.423, 13.47], [-0.005, 8.204, 19.886]]}, "run_times": ["melt and quench of 2 cells with the learned potential PET-MAD, 64 runs (172 atoms): 3,737 to 7,446 s each on 4 vCPUs (AMD EPYC, Intel Xeon).", "r²SCAN relaxation, 128 runs (172 atoms): 113 to 1,363 s each on 16 vCPUs (AMD EPYC, Intel Xeon).", "HSE06 single point, 4 runs (172 atoms): 660 to 1,230 s each on 16 vCPUs (AMD EPYC, Intel Xeon)."]}